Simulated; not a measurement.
{"title": "H₂O₂ breaking the Si–Ge dimer bond of (*GeH)(*Si)₂SiH, on Si₀.₅Ge₀.₅(100)-(2×1), with one H on each dimer atom, at site 6", "sort": "cleavage of a dimer bond", "process": "chemical etching, by neutral molecules or atoms in a vacuum, with no ions, light or solvent", "equation": "(*GeH)(*Si)₂SiH + H₂O₂(g) → (*Si)₂SiH(OH) + *GeH(OH)", "notation": "A star marks an atom that is bound to the rest of the solid, a dot a dangling bond, and (g) one molecule or atom in the gas.", "surface": "Si₀.₅Ge₀.₅(100)-(2×1), with one H on each dimer atom.", "molecules": ["H₂O₂, hydrogen peroxide"], "series": [{"series": "A molecule breaks one of a surface atom's bonds (the proton's relay: none; the surface: Si₀.₅Ge₀.₅(100)-(2×1), with one H on each dimer atom; the site: 6; the bond: to *GeH (a dimer bond); the atom's end groups: H; the atom's bonds to the solid: 3)", "what_changes": "the etchant", "here": "H₂O₂"}, {"series": "A molecule breaks one of a surface atom's bonds (the etchant: H₂O₂; the proton's relay: none; the surface: Si₀.₅Ge₀.₅(100)-(2×1), with one H on each dimer atom; the site: 6; the atom's end groups: H; the atom's bonds to the solid: 3; the kind of bond: one to the solid)", "what_changes": "the bond", "here": "to *GeH (a dimer bond)"}, {"series": "A molecule breaks one of a surface atom's bonds (the etchant: H₂O₂; the proton's relay: none; the atom's end groups: H; the atom's bonds to the solid: 3; the kind of bond: one to the solid)", "what_changes": "the surface and its site, and where an atom has unlike bonds the one that breaks", "here": "Si₀.₅Ge₀.₅(100)-(2×1), with one H on each dimer atom; site 6; (*GeH)(*Si)₂SiH; bond to *GeH (a dimer bond)"}], "method": {"slab": "The slab was cut from the bulk crystal, with 7 atomic layers and an H-capped back. The lowest 2 layers and their H are held. For this record DFT relaxed all but the 32 held atoms of the slab's 80 (Ge₂₈Si₂₈H₂₄), in a periodic cell of 11.07 by 11.07 Å at 90° (1.22 nm²) that is 25 Å high. The cell's sides and the held atoms' places were set beforehand, with our DFT code, another plane-wave PAW code.", "dft": "Plane-wave PAW DFT in VASP 6.6.1, with a cutoff of 500 eV, a 2×2 mesh of k-points shifted from Γ by 0.5 and 0.5 of a step, Gaussian smearing of 0.01 eV and a dipole correction. Each gas is one molecule in a box, at the same cutoff. The PAW datasets are VASP's Ge_GW, Ge_d, H_GW, O_GW_new and Si, whose projectors are applied in real space on slabs. Of an element's two, the one with the d shell as valence is for its atoms in the bonds that the search named, those that leave, those bound to N, O or F before the step, and a gas's. Structures were converged on r²SCAN+rVV10's own forces, to 0.03 eV/Å unless a doubt says otherwise, by our optimiser, in which a learned potential only chooses the next point. Each energy is then a single point from a fresh start, with its total moment held at a whole number. Where a closed shell on a slab had orbitals that polarise easily, or a narrow gap, a start with opposed moments was tried too, and a triplet if that won, if the gap was narrow or, in r²SCAN+rVV10, if one atom had filled and empty levels close together. A molecule with a small gap was tried at other total moments. Other methods began from r²SCAN+rVV10's moments, and on a slab kept an open shell's total. The lowest state is given, and that search can miss a lower one. The values in HSE06-D3(BJ), rev-vdW-DF2 and RPBE are such single points on r²SCAN+rVV10's structures, and not those methods' own minima or saddles. RPBE has no dispersion term, so can put a state that dispersion binds, as it does a large adsorbed molecule, far too high. Short launches in RPBE start each run, seed its spins, and print the charges of r²SCAN+rVV10's orbitals, which they then hold still. Their energies and forces, of which VASP can warn, aren't used. HSE06's exact exchange is on VASP's coarser grid (PRECFOCK = Fast), which by an estimate puts about 1% of such cases off by 0.02 to 0.05 eV, or over 10% of a small value.", "search": "Paths were searched with the potential PET-MAD (PET-MAD-S 1.6, learned from r²SCAN without spin), with D3(BJ) added. From 1 choice of reacting atoms it relaxed 112 poses with the bonds half made, tried to climb from 19 of them to saddles, and drove the bonds from 26 other starts, and found 1 path. One of the lowest paths was then tried in DFT. A path, or another reaction altogether, may exist. Beside those counts, a second search from 40 new starts, with another learned potential, offered DFT no further path. Paths that begin after some other reaction were refused. That was so for 4 of the first search's tries, so another reaction may come first. Products with no other broken bond were also sought from every side of the bond. DFT also relaxed an adsorbed form that an earlier search had met on this surface, for this step or another. That gave the adsorbed complex. In a further try DFT led the etchant to the bond along 2 open lines, which PET-MAD had helped to choose. On a line, one of the etchant's atoms was held near points 0.2 Å apart while the rest relaxed roughly, and was then let go. Saddles were sought freely from the humps of any line that ended as asked. Of 2 starts, none gave the step's new bonds with no other change, and none took the etchant to another atom or bond.", "zero_point_terms": "They are harmonic, from the vibrations of 12 atoms at and around the reacting bonds, with all the others held. DFT's are from central differences of 0.03 Å, which soften the turning of an X–H, so that a free H₂'s or HF's reads up to about 200i cm⁻¹. "}, "known_errors": ["Where 17 saddles from the same search were set against experiments, mostly for small molecules on silicon and metals, r²SCAN+rVV10's energy from the gas was off by 0.38 eV on average (70% of their mean size), and too low in 16. Against seven measured activation energies of eliminations from silanes, halodisilanes and germanes in the gas, r²SCAN+rVV10 with zero-point terms was off by 0.18 eV on average (8%), and missed our mark on the changes between like reactions (0.28 eV off, or about 100% of their mean size). On those molecules ωB97M-V (7%) and CCSD(T) (5%) met our marks. The highest step of one atom's removal didn't predict the measured activation energies of eight whole etches of Si and SiO₂, and missed our mark. Three of those, all by halogens or their atoms, had a stage for which no path to a stable product was found, and the other five were off by 0.8 eV on average (about 80%). These checks, and any counts of repeated searches, are from calculations in our DFT code, another code. The quickest 26 of 28 steps that were searched afresh in both codes had the same sort of outcome, though in one a search found only a part of the path. Their r²SCAN+rVV10 barriers and other energies differed by a mean 0.018 eV (under 2%), and by at most 0.05 eV but for two reaction energies (0.13 and 0.28 eV), whose searches probably found different products. The other 2 weren't compared.", "In a random 44 steps with a whole barrier, a harder search from another seed moved that by a mean 0.04 eV (3%), and lowered no highest saddle by over 0.05 eV, but in two it found only a barrier 0.3 or 0.5 eV (5 or 48%) higher. Of eight with a partial or stray path, it lowered one by 1.05 eV (75% of those barriers' mean). Of 11 with no barrier, it gave a saddle in one. ", "Energies are electronic ones, extrapolated to no smearing, with no zero-point, thermal or entropy terms and no spin–orbit coupling. They hold for this slab and coverage, and the slab's size wasn't varied for this case."], "doubts": ["In this step both of the molecule's halves form new bonds. A step in which one atom is taken and the rest escapes as a radical wasn't searched, and may be easier.", "The alloy is one random arrangement, with each layer half Ge and every dimer Si–Ge, whereas Ge gathers at a real face."], "reacting_bonds": {"mechanism_searched": "The reacting Si atom gains OH, and the Ge atom from which it parts gains OH.", "where_the_product's_search_began": "directly", "bonds_to_form": ["Si55–O81", "Ge54–O82"], "bonds_to_break": ["O81–O82", "Si55–Ge54"]}, "outcome": "No path for this step was found, so the barrier is unknown. The search ended thus: “It reacted in another way first.” The product is the lowest that a separate search with the potential found, relaxed by DFT.", "values": [{"quantity": "barrier", "definition": "No path was found.", "eV": null}, {"quantity": "adsorption energy", "definition": "The energy of the adsorbed complex less that of the reactants apart. It's negative where the gas binds, before it reacts. Only places near the reacting sites were searched.", "eV": {"r²SCAN+rVV10": -0.33, "HSE06-D3(BJ)": -0.28, "rev-vdW-DF2": -0.3, "RPBE": 0.11}, "agreement": "The slab's 3 methods with dispersion agree on the sign, and span 0.05 eV, or 15% of r²SCAN+rVV10's value. RPBE, without dispersion, has the opposite sign to r²SCAN+rVV10.", "zero_point_term_to_add_eV": {"r²SCAN+rVV10": 0.03}}, {"quantity": "reaction energy", "definition": "The energy of the surface after the step less that of the reactants apart. It's negative where the step releases energy.", "eV": {"r²SCAN+rVV10": -4.68, "HSE06-D3(BJ)": -4.55, "rev-vdW-DF2": -4.41, "RPBE": -3.83}, "agreement": "The slab's 3 methods with dispersion agree on the sign, and span 0.27 eV, or 6% of r²SCAN+rVV10's value. RPBE, without dispersion, has the same sign as r²SCAN+rVV10.", "zero_point_term_to_add_eV": {"r²SCAN+rVV10": 0.06}}], "states": {"about": "All of these are r²SCAN+rVV10's, unless a key names another method. An atom's number is its place in the cell, and a bonded neighbour is any atom within about 1.3 times the sum of the covalent radii, which at a saddle can be a mere contact. Energies count from the surface before the step, with any arriving gas far away. Stiff vibrations are the harmonic ones above 1300 cm⁻¹, of the atoms around the reacting bonds alone. A slab's gap and edges are those of the whole thin slab at its k-points, surface states and underside included, so they aren't the material's own. Those points omit Γ, so they can overstate even the slab's gap, and serve only to compare states. Where a molecule has no bound empty level, its LUMO is a state of its box. The dipole is the whole cell's, and is positive where its positive end is on top. Bader's charges are left out where their basins were doubtful, and on a slab with covalent bonds between like atoms, where their signs can mislead. Hirshfeld's are on another scale, and are usually several times smaller. ", "in_order": [{"state": "the surface before the step", "is": "a minimum", "lengths_Å": {"Si55–Ge54": 2.46}, "stiff_vibrations_per_cm": [2058, 2155], "bonded_neighbours_Å": {"Ge54": "H78 1.54, Si43 2.40, Si55 2.46, Ge46 2.44", "Si55": "H79 1.49, Si47 2.35, Si48 2.36, Ge54 2.46"}, "hirshfeld_charges_e": {"Ge54": 0.06, "Si55": 0.07}, "gap_eV": {"r²SCAN+rVV10": 1.68, "HSE06-D3(BJ)": 2.07}, "band_edges_from_the_vacuum_eV": {"r²SCAN+rVV10": {"highest_filled": -5.06, "lowest_empty": -3.38}, "HSE06-D3(BJ)": {"highest_filled": -5.26, "lowest_empty": -3.19}}, "dipole_e_Å": 0.01}, {"state": "the arriving gas", "is": "a molecule of H₂O₂", "lengths_Å": {"O81–O82": 1.45}, "stiff_vibrations_per_cm": [1326, 1430, 3721, 3733], "bonded_neighbours_Å": {"O81": "H83 0.97, O82 1.45", "O82": "H84 0.97, O81 1.45"}, "hirshfeld_charges_e": {"O81": -0.16, "O82": -0.16}, "homo_lumo_gap_eV": {"r²SCAN+rVV10": 5.91, "HSE06-D3(BJ)": 7.35}}, {"state": "the adsorbed complex", "is": "a minimum off the path, the lowest that was found with the gas whole, which may lie at another site", "energy_eV": -0.33, "lengths_Å": {"O81–O82": 1.45, "H83–H80": 1.83, "H84–H77": 2.03}, "stiff_vibrations_per_cm": [1343, 1416, 2072, 2154, 3597, 3650], "bonded_neighbours_Å": {"H77": "Si53 1.50", "H80": "Ge56 1.56", "O81": "H83 0.97, O82 1.45", "O82": "H84 0.97, O81 1.45", "H83": "O81 0.97", "H84": "O82 0.97"}, "hirshfeld_charges_e": {"H77": -0.07, "H80": -0.06, "O81": -0.15, "O82": -0.13, "H83": 0.12, "H84": 0.13}, "gap_eV": {"r²SCAN+rVV10": 1.68, "HSE06-D3(BJ)": 2.07}, "dipole_e_Å": -0.07}, {"state": "the surface after the step", "is": "a minimum", "energy_eV": -4.68, "lengths_Å": {"Si55–O81": 1.63, "Ge54–O82": 1.83, "O81–O82": 2.63, "Si55–Ge54": 4.41}, "stiff_vibrations_per_cm": [2034, 2156, 3255, 3795], "bonded_neighbours_Å": {"Ge54": "H78 1.55, O82 1.83, Si43 2.39, Ge46 2.44", "Si55": "H79 1.49, O81 1.63, Si47 2.36, Si48 2.37", "O81": "H83 0.99, Si55 1.63", "O82": "H84 0.96, Ge54 1.83"}, "hirshfeld_charges_e": {"Ge54": 0.22, "Si55": 0.22, "O81": -0.31, "O82": -0.26}, "gap_eV": {"r²SCAN+rVV10": 1.71, "HSE06-D3(BJ)": 2.11}, "band_edges_from_the_vacuum_eV": {"r²SCAN+rVV10": {"highest_filled": -5.06, "lowest_empty": -3.35}, "HSE06-D3(BJ)": {"highest_filled": -5.29, "lowest_empty": -3.18}}, "dipole_e_Å": 0.0}]}, "structures": {"about": "Positions in Å of the reacting groups and the atoms that hold them, with the vacuum along +z. The minima and saddles are r²SCAN+rVV10's. The slab is periodic in its plane, so two bonded atoms may be printed a cell apart.", "the surface before the step": "Si43 4.08 9.78 13.85; Ge46 1.29 6.99 13.94; Si47 -1.28 9.61 13.93; Si48 1.46 12.35 13.83; Ge54 2.27 8.88 15.13; Si55 0.51 10.59 15.08; H78 2.67 8.54 16.58; H79 0.17 11.00 16.47", "the surface after the step": "Si43 4.15 9.76 13.83; Ge46 1.30 6.93 13.94; Si47 -1.32 9.65 13.95; Si48 1.41 12.38 13.85; Ge54 3.00 8.16 15.17; Si55 -0.15 11.25 15.24; H78 4.02 7.13 15.73; H79 -1.18 12.29 15.56; O81 0.44 10.76 16.67; O82 2.38 8.98 16.69; H83 1.17 10.09 16.69; H84 2.31 8.36 17.42"}, "run_times": ["search for the step's paths with the learned potential PET-MAD and D3(BJ), 2 runs (84 atoms): 994 to 8,702 s each on 16 vCPUs (AMD EPYC, Intel Xeon).", "starts for a second search with the learned potential PET-MAD and D3(BJ), 2 runs (84 atoms): 163 to 237 s each on 8 vCPUs (AMD EPYC, Intel Xeon).", "searches for saddles and their ends with a learned potential, and not DFT, 2 runs (84 atoms): 58 to 256 s each on one shared H100.", "r²SCAN+rVV10 relaxation in VASP, with the learned potential PET-MAD choosing the steps, 14 runs (80 to 84 atoms): 278 to 723 s each on 32 vCPUs (AMD EPYC, Intel Xeon).", "r²SCAN+rVV10 single point in VASP, after a rough start in RPBE, 17 runs (80 to 84 atoms): 232 to 2,213 s each on 32 vCPUs (AMD EPYC, Intel Xeon).", "r²SCAN+rVV10 relaxation of a molecule in VASP, with the learned potential PET-MAD choosing the steps (4 atoms): 272 s on 8 vCPUs (AMD EPYC).", "r²SCAN+rVV10 single point of a molecule in VASP, after a rough start in RPBE (4 atoms): 99 s on 8 vCPUs (AMD EPYC).", "r²SCAN+rVV10 search for saddles and their ends in VASP, with the learned potential PET-MAD choosing the steps, 2 runs (84 atoms): 10,124 to 16,182 s each on 32 vCPUs (AMD EPYC, Intel Xeon).", "search for the lowest product with the learned potential PET-MAD and D3(BJ) (84 atoms): 406 s on 16 vCPUs (AMD EPYC).", "rev-vdW-DF2 single point of a molecule in VASP, after a rough start in RPBE (4 atoms): 37 s on 8 vCPUs (AMD EPYC).", "RPBE single point of a molecule in VASP, after a rough start in RPBE (4 atoms): 22 s on 8 vCPUs (AMD EPYC).", "HSE06-D3(BJ) single point of a molecule in VASP, after a rough start in RPBE (4 atoms): 30 s on 8 vCPUs (AMD EPYC).", "rev-vdW-DF2 single point in VASP, after a rough start in RPBE, 7 runs (80 to 84 atoms): 264 to 1,741 s each on 16 vCPUs (AMD EPYC, Intel Xeon).", "RPBE single point in VASP, after a rough start in RPBE, 7 runs (80 to 84 atoms): 142 to 479 s each on 16 vCPUs (AMD EPYC, Intel Xeon).", "HSE06-D3(BJ) single point in VASP, after a rough start in RPBE, 7 runs (80 to 84 atoms): 853 to 4,138 s each on 32 vCPUs (AMD EPYC, Intel Xeon).", "r²SCAN+rVV10 force constants by finite differences in VASP, 7 runs (80 to 84 atoms): 3,660 to 7,665 s each on 32 vCPUs (AMD EPYC).", "r²SCAN+rVV10 force constants by finite differences in VASP (4 atoms): 442 s on 8 vCPUs (AMD EPYC).", "search for open lines to the bond with the learned potential PET-MAD and D3(BJ) (84 atoms): 853 s on 16 vCPUs (AMD EPYC).", "r²SCAN+rVV10 search for a direct attack in VASP, with the learned potential PET-MAD choosing the steps, 2 runs (84 atoms): 2,953 to 3,237 s each on 32 vCPUs (AMD EPYC).", "search for an intact product with the learned potential PET-MAD and D3(BJ) (84 atoms): 531 s on 16 vCPUs (AMD EPYC)."]}